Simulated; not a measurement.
{"step": "BHOC(CF3)(CHC(CF3)(O))* → BOC(CF3)(CHC(CF3)(O))* + H*", "face": "Rh(211)", "about": "Part of a network of reactions for the thermal atomic layer deposition of Rh on itself. The slab was cut from the crystal at rev-vdW-DF2's lattice (a = 3.811 Å), and is 8.4 Å thick, with its lowest 50% of atoms held. It has (111) terraces three atoms wide, between (100) steps. In rev-vdW-DF2's tests of this slab with Cl, CO and an adatom, a finer k-mesh than the energies' moved an energy of adsorption by up to 0.02 eV (1.3%), a wider cell (where the site was the same) by 0.006 eV (0.4%), and more held layers by 0.03 eV (1.7%), where the percentages are of those energies' mean size. The clean slab has no moment in rev-vdW-DF2, but r²SCAN+rVV10 has a magnetic state that is 2 meV an atom lower, which isn't used.", "method": "Plane-wave PAW DFT in our DFT code. rev-vdW-DF2 made the structures and vibrations, from starts that learned potentials proposed, and r²SCAN+rVV10, optB88-vdW and RPBE are single points on those structures. optB88-vdW is close kin to rev-vdW-DF2, so their agreement shows little, and RPBE has no dispersion, so it binds large fragments too weakly. A star marks what is adsorbed. Each fragment is alone in its cell on a clean face, where a film that grows is crowded and rough. Energies are electronic, with no zero-point energy unless they say so. The slab is Rh120, with its lowest 60 atoms held, in a cell of 1.78 nm² by 25 Å, with a dipole correction. Its k-mesh is 2×2 shifted for structures and 2×2 shifted for energies, which are extrapolated from a Gaussian smearing of 0.2 eV. Each energy had a search for lower electronic states. rev-vdW-DF2's also tested for a magnet, and the other methods have spin only where it found one. Wavenumbers are with the slab held still, so by the reduced mass the stretch of a bond to one of its atoms is too low, by up to about half where that atom is much the lighter. Reactants and products are each at their lowest found, and apart, from runs that aren't among those timed here. Atoms count as bonded within 1.22 times the sum of their covalent radii plus 0.1 Å, and hollows of different stacking aren't told apart.", "search": "The learned potential PET-MAD began 18 scans and 40 guesses with the bonds half made, and refined the lowest, which it also tried at 24 other places. Another learned potential climbed from 32 copies of the lowest tops. DFT tried 4 of the lowest paths, and a lower one may exist. Moves between sites and conformers are taken to be faster than the step. One calculator jumped between all these structures, which is the likely cause of any warning on its trajectory's energy.", "known_errors": ["Against 15 barriers of small molecules on Ru, Rh, Ir and NiAl, derived from measurements (three are those of functionals that match molecular beams, one of them RPBE), the mean absolute error was 0.41 eV (46% of the mean size) in rev-vdW-DF2, 0.50 (55%) in r²SCAN+rVV10, 0.35 (39%) in optB88-vdW and 0.16 (18%) in RPBE. On average rev-vdW-DF2 put the 7 from the gas 0.56 eV (77%) too low, the 5 splittings on the surface 0.29 eV (31%) too low and the 3 recombinations 0.28 eV (22%) too high. In rev-vdW-DF2, 29 differences between them of over 0.2 eV (0.87 on average) were 58% off, and 86% had the right sign. So rev-vdW-DF2 missed our pass mark (0.2 eV and 25%, with differences under 50% off and 85% right in sign). RPBE met it. Trends between faces are barely tested. No measured case had a halogen, a precursor or a large ligand, or was on Mo or a silicide.", "A random 162 steps were searched again on PET-MAD alone, about three times as hard and from another seed. In rev-vdW-DF2 its top was over 0.1 eV lower (about 14% of a typical barrier) in 24, and that much higher in 11. Only 10 of the lower ones were converged saddles that lead to the products, and those were at most 0.5 eV lower.", "As a test of the program alone, VASP made r²SCAN+rVV10 single points on the same structures for 1099 steps of smaller fragments without spin. Its barriers differed from our DFT code's by a mean 0.004 eV (0.6% of their mean size), and by at most 0.03."], "outcome": "The top is a saddle that was converged on DFT's forces, with a negative curvature along its mode. DFT relaxations from its two sides gave the structures before and after it. Those could stop at 0.05 eV/Å, so either may be a shelf and no true minimum.", "top_above_the_reactants_eV": {"rev-vdW-DF2": 0.1, "r²SCAN+rVV10": 0.09, "optB88-vdW": 0.1, "RPBE": 0.08, "range": "0.02 eV, of values near zero (0.01 eV without RPBE)"}, "reaction_energy_eV": {"rev-vdW-DF2": -0.82, "r²SCAN+rVV10": -0.96, "optB88-vdW": -0.8, "RPBE": -0.61, "range": "0.35 eV, 44% of their mean size (0.16 eV without RPBE)", "signs": "agree"}, "rates": {"about": "By transition-state theory, at kT/h over the highest in free energy of the top and the two sides, with no tunnelling, diffusion or count of equivalent paths. Where two fragments meet, a constant is per site, and is to be multiplied by both coverages. The adsorbate's atoms vibrate harmonically on a rigid slab, with imaginary modes and those under 50 cm⁻¹ raised to that, which understates the entropy of what is loosely bound.", "°C": [200, 300, 400], "forward": {"rev-vdW-DF2_zero_point_change_to_the_top_eV": -0.02, "rev-vdW-DF2_prefactor_over_the_top_at_300_°C_per_s": "8.2e+12", "log10_rate_constant_per_s": {"rev-vdW-DF2": [12.0, 12.2, 12.4], "r²SCAN+rVV10": [12.1, 12.3, 12.4], "optB88-vdW": [12.0, 12.2, 12.3], "RPBE": [12.2, 12.4, 12.5], "range": [0.2, 0.2, 0.2], "range_without_RPBE": [0.1, 0.1, 0.1]}}, "backward": {"rev-vdW-DF2_zero_point_change_to_the_top_eV": -0.05, "rev-vdW-DF2_prefactor_over_the_top_at_300_°C_per_s": "2.1e+13", "log10_rate_constant_per_s": {"rev-vdW-DF2": [4.0, 5.6, 6.8], "r²SCAN+rVV10": [2.6, 4.6, 5.9], "optB88-vdW": [4.2, 5.9, 7.0], "RPBE": [6.4, 7.7, 8.5], "range": [3.8, 3.1, 2.6], "range_without_RPBE": [1.6, 1.3, 1.1]}}}, "in_rev-vdW-DF2": {"apart": {"BHOC(CF3)(CHC(CF3)(O))*": "B to 3 Rh; H to 2 Rh; C to 1 Rh (×3); O to 1 Rh", "BOC(CF3)(CHC(CF3)(O))*": "B to 4 Rh; C to 1 Rh (×3); O to 2 Rh", "H*": "H to 2 Rh"}, "along_the_path": {"before": {"eV_against_the_top_on_the_structures_mesh": -0.02, "parting_B1–H2_Å": 1.49, "bonded": "B to 4 Rh; H to 2 Rh; C to 1 Rh (×3); O to 1 Rh"}, "top": {"eV_against_the_top_on_the_structures_mesh": 0.0, "parting_B1–H2_Å": 1.79, "bonded": "B to 4 Rh; H to 2 Rh; C to 1 Rh (×3); O to 1 Rh"}, "after": {"eV_against_the_top_on_the_structures_mesh": -0.17, "parting_B1–H2_Å": 3.13, "bonded": "B to 5 Rh; H to 3 Rh; C to 1 Rh (×3); O to 1 Rh"}}, "at_the_top": {"bonds_to_the_slab_Å": {"B1–Rh(s)": [2.04, 2.26, 2.37, 2.52], "H2–Rh(s)": [1.78, 1.82], "C4–Rh(s)": [2.15], "C5–Rh(s)": [2.19], "C7–Rh(s)": [2.2], "O8–Rh(s)": [2.03]}, "own_bonds_Å": {"B1–O3": 1.41, "O3–C4": 1.45, "C4–C5": 1.49, "C5–C7": 1.44, "C7–O8": 1.32, "C7–C9": 1.54, "C9–F10": 1.35, "C9–F11": 1.35, "C9–F12": 1.36, "C4–C13": 1.54, "C13–F14": 1.36, "C13–F15": 1.36, "C13–F16": 1.35}, "bader_charge_e": -0.74, "bader_charges_e": {"B1": 0.98, "O3": -1.25, "C4": 0.38, "C5": -0.09, "C7": 0.63, "O8": -0.99, "C9": 1.75, "F10": -0.61, "F11": -0.64, "F12": -0.64, "C13": 1.74, "F14": -0.61, "F15": -0.65, "F16": -0.64}, "work_function_eV": {"clean": 5.14, "with_it": 5.57}, "d_band_centre_of_the_bonded_atoms_when_clean_eV": -1.74, "largest_move_of_a_slab_atom_Å": 0.22, "wavenumbers_cm-1": "373i 39 44 49 54 63 78 101 133 181 212 214 228 270 277 295 346 377 397 419 435 478 494 510 542 557 607 634 674 713 730 782 867 891 909 980 1013 1059 1075 1088 1094 1133 1161 1197 1248 1296 1392 3048", "structure_Å": "B1 0.00 0.00 0.30; H2 -1.48 -0.65 1.08; O3 0.86 0.42 1.33; C4 1.37 1.77 1.40; C5 2.79 1.88 1.85; H6 2.97 2.82 2.39; C7 3.82 0.90 2.03; O8 3.73 -0.41 1.84; C9 4.96 1.28 3.00; F10 4.66 0.87 4.25; F11 6.12 0.69 2.65; F12 5.18 2.62 3.06; C13 0.47 2.55 2.36; F14 0.57 2.05 3.62; F15 -0.85 2.49 2.03; F16 0.81 3.86 2.43; Rh(s) -0.18 1.03 -1.46; Rh(s) 0.37 -1.61 -1.24; Rh(s) 2.28 0.10 -0.76; Rh(s) -2.29 0.55 0.05; Rh(s) -1.84 -2.11 0.06; Rh(s) 1.65 2.71 -0.52; Rh(s) 4.08 1.88 0.08; Rh(s) 4.65 -0.78 0.06"}}, "notes": ["Whatever has over nine atoms other than H is in a wider cell than the rest. Each energy is taken against its own cell's clean slab."], "run_times": ["a search for a fragment's poses with the learned potential PET-MAD (136 atoms): 1,289 s on 16 vCPUs (AMD EPYC).", "a search for a step's saddles with the learned potential PET-MAD (136 atoms): 1,223 s on 16 vCPUs (Intel Xeon).", "rev-vdW-DF2 search for a saddle and its ends in our DFT code, with the learned potential PET-MAD choosing the steps, 2 runs (136 atoms): 1,095 to 7,339 s each on 16 vCPUs (AMD EPYC, Intel Xeon).", "rev-vdW-DF2 relaxation of a slab in our DFT code (120 atoms): 124 s on 16 vCPUs (AMD EPYC).", "rev-vdW-DF2 single point on a slab in our DFT code, with a search for lower electronic states, 3 runs (120 to 136 atoms): 351 to 700 s each on 16 vCPUs (AMD EPYC, Intel Xeon).", "r²SCAN+rVV10 single point on a slab in our DFT code, with a search for lower electronic states, 2 runs (120 to 136 atoms): 287 to 295 s each on 16 vCPUs (AMD EPYC).", "optB88-vdW single point on a slab in our DFT code, with a search for lower electronic states, 2 runs (120 to 136 atoms): 85 to 125 s each on 16 vCPUs (AMD EPYC).", "RPBE single point on a slab in our DFT code, with a search for lower electronic states, 2 runs (120 to 136 atoms): 100 to 174 s each on 16 vCPUs (AMD EPYC, Intel Xeon).", "searches for saddles and their ends with a learned potential, and not DFT (136 atoms): 20 s on one shared H100.", "rev-vdW-DF2 force constants of an adsorbate by finite differences in our DFT code, 3 runs (136 atoms): 1,688 to 6,523 s each on 16 vCPUs (AMD EPYC, Intel Xeon)."]}